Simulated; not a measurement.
{"formula": "La4IrO7", "space_group": "C2/m", "property": "a calculation that gave no result", "of": {"calculation": "harmonic phonons", "settings": {"functional": "r2SCAN", "listed": true}}, "method": {"name": "harmonic phonons, for the crystal as relaxed in r²SCAN", "program": "dft"}, "notes": ["The remaining notes are on the crystal's structure and ground state.", "Without a U, r²SCAN can turn an insulating oxide or halide with moments into a metal.", "r²SCAN can give a metal moments that are too large, or that the real one lacks, and can choose the wrong order."], "caution": "The crystal's structure or ground state is in some doubt; see the notes after the results.", "structure": {"cell": {"a": 13.613, "b": 3.939, "c": 9.494, "beta": 132.93}, "sites": [["La", "4i", 0.2488, 0, 0.8387], ["La", "4i", 0.4156, 0, 0.6133], ["Ir", "2a", 0, 0, 0], ["O", "2b", 0, 0.5, 0], ["O", "4i", 0.0911, 0, 0.895], ["O", "4i", 0.2044, 0, 0.5563], ["O", "4i", 0.3736, 0, 0.3107]], "relaxed_in": "r²SCAN", "starting_structure": "a calculated one from the Alexandria database"}, "ground_state": {"method": "r²SCAN", "program": "dft", "energy_above_hull_meV_per_atom": 60, "magnetic_order": "ferromagnetic", "kind_of_order_is_decided_in_this_method": false}, "notes_on_the_results": {"notes": ["It was stopped before it finished.", "The remaining notes are on the crystal's structure and ground state.", "The magnetic order is undecided, since the lowest states are too close to rank with confidence.", "The ground state's Fermi level lies about 0.6 eV below a gap of about 1.1 eV, with 1 hole between them for every 12 atoms.", "Spin–orbit coupling takes the ground state's largest spin moment from 0.27 to 0.12 μB."]}, "run_times": {"this_calculation": ["r²SCAN single point, 108 runs (spin-polarised): from 27 s (12 atoms, 384 k-points) to 2.8 min (24 atoms, 192 k-points) on 16 vCPUs (AMD EPYC), summing to 3.3 h.", "r²SCAN single point, 2 runs (96 atoms, 48 k-points, spin-polarised): 16 to 24 min each on 32 vCPUs (AMD EPYC).", "phonopy, phonon spectrum and thermal properties from given force constants (12 atoms): 2 s on 4 vCPUs (AMD EPYC).", "r²SCAN single point, with its SCF unconverged, 15 runs (96 atoms, 48 k-points, spin-polarised): 97 min to 2.0 h each on 32 vCPUs (AMD EPYC), summing to 28 h.", "Together these used 961 vCPU-hours."]}}